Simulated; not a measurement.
{"formula": "Ca2InSn", "space_group": "P4/mmm", "property": "Mössbauer parameters", "of": {"nucleus": "119Sn"}, "method": {"name": "r²SCAN", "program": "dft", "known_error": "In our tests its isomer shifts missed 27 measured ones by 0.12 mm/s on average, and its splittings were typically a quarter off, and too large for tin(II)."}, "notes": ["The parameters are for atoms at rest. Velocities are for the γ ray of 23.87 keV. The splitting has the sign of eQVzz, for the excited level's tabulated quadrupole moment Q of −132 mb (Stone, IAEA, INDC(NDS)-0833, 2021).", "The isomer shift is against CaSnO₃ or SnO₂, from the density at the nucleus by a straight line that is fitted to the measured shifts of 27 sites. How well it ranks similar crystals hasn't been tested.", "Spin–orbit coupling is left out, which can move the gradients at and beside In and Sn. In our tests it moved some heavy elements' by next to nothing, and Bi's in Bi₂Se₃ by over half."], "values": {"sites": {"Sn": {"isomer_shift_mm_per_s": 2.03, "quadrupole_splitting_mm_per_s": 1.71, "Vzz_1e21_V_per_m2": -20.6, "asymmetry": 0, "Vzz_axis": "along c"}}}, "structure": {"cell": {"a": 4.925, "c": 4.571}, "sites": [["Ca", "2e", 0, 0.5, 0.5], ["In", "1a", 0, 0, 0], ["Sn", "1c", 0.5, 0.5, 0]], "relaxed_in": "r²SCAN", "starting_structure": "a calculated one from the Alexandria database"}, "ground_state": {"method": "r²SCAN", "program": "dft", "energy_above_hull_meV_per_atom": 60, "magnetic_order": "none"}, "notes_on_the_results": {"notes": ["By Löwdin's projections, Sn's valence shell holds 1.44 s and 3.10 p electrons, of which the p orbital along the axis of Vzz holds 1.25 electrons, and the two across it 0.93 each on average. These counts move charge from anions to cations, so they compare only between sites with like neighbours, and to about 0.03 electron. In our tests such counts followed large changes of a gradient, but not always those of about 10%. In a few test crystals an s electron was worth about +3.6 mm/s of shift, and a p electron −0.4.", "The remaining notes are on the crystal's structure and ground state.", "Another structure of this formula, one from Alexandria in space group P2_1/m, lies 43 meV per atom below the crystal."]}, "run_times": {"this_property": ["r²SCAN single point with electric field gradients (4 atoms, 8,704 k-points): 20 s on 16 vCPUs (Intel Xeon).", "r²SCAN single point with electric field gradients (4 atoms, 3,528 k-points): 40 s on 4 vCPUs (Intel Xeon).", "r²SCAN single point (4 atoms, 1,936 k-points): 10 s on 4 vCPUs (AMD EPYC).", "Together these used 8.7 vCPU-minutes."]}}